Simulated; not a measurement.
{"formula": "Sc4FeAu", "space_group": "C2/c", "property": "orbital make-up of the electronic states", "method": {"name": "r²SCAN, with Löwdin's projections of the states", "program": "our DFT code", "known_error": "In our tests on 61 crystals, our DFT code and VASP agreed within 0.05 eV on a centre and 1 point on a share nine times in ten, but another choice of orbitals often changes a share by 10 to 60% of itself, and typically moves a centre by 0.1 eV, or by 0.3 for an early metal's d and 0.7 for a metal's p."}, "notes": ["Our DFT code projects the states on free atoms' orbitals, made orthogonal by Löwdin's method, and our own script averages over energy, so counts and shares are approximate.", "The values leave out spin–orbit coupling.", "The remaining notes are on the crystal's structure and ground state.", "r²SCAN puts the magnetic metals Cr, Fe and Co too low in energy beside many of their compounds, so one that has been made can seem unstable, most of all where that element is among its competing phases.", "r²SCAN can give a metal moments that are too large, or that the real one lacks, and can choose the wrong order."], "structure": {"cell": {"a": 7.91, "b": 11.727, "c": 5.539, "beta": 106.05}, "sites": [["Sc", "8f", 0.1048, 0.1731, 0.0431], ["Sc", "8f", 0.2099, 0.4232, 0.3989], ["Fe", "4e", 0, 0.0012, 0.25], ["Au", "4e", 0, 0.63, 0.25]], "relaxed_in": "r²SCAN", "starting_structure": "a calculated one from the Alexandria database"}, "values": {"filled_shells": null, "shares_at_the_fermi_level_percent": null}, "ground_state": {"method": "r²SCAN", "program": "our DFT code", "energy_above_hull_meV_per_atom": 101, "magnetic_order": "antiferromagnetic"}, "notes_on_the_results": {"notes": ["A run for this analysis departs from the ground state's: the energy differs by over 25 meV per atom and a moment differs by 1.51 μB. So one of the two isn't converged, or they are in different states. For that reason its figures, which follow, don't count as the crystal's values. Filled states per atom, of the shells that this analysis covers, with their centre, and in brackets their mean energies around the 10% and the 90% mark: Sc 3d, 1.9 electrons at −1.37 eV (−3.95 to −0.21); Fe 3d, 7.1 electrons at −1.42 eV (−2.21 to −0.59); Au 5d, 9.6 electrons at −5.13 eV (−5.36 to −4.77). Energies are from the Fermi level, and states are counted down to −12 eV, or −17 for Sc 3d. A shell may have gaps between its marks, and a little weight in a distant band can pull either one far out. The d shell of Sc is wide enough to take in part of its neighbours' states, so its count can be too high.", "A run for this analysis departs from the ground state's: the energy differs by over 25 meV per atom and a moment differs by 1.51 μB. So one of the two isn't converged, or they are in different states. For that reason its figures, which follow, don't count as the crystal's values. States at the Fermi level, per eV and per atom of each element: Sc 3d 0.775, Fe 3d 0.635 and Au 5d 0.064. So the states there are 64% Sc 3d, 13% Fe 3d, 1% Au 5d and 21% in other orbitals. The d shell of Sc is wide enough to take in part of its neighbours' states, so its share can be too high. All the states, of both spins, per eV and atom: 0.802 at the Fermi level. Below it they average 0.953 over 0.3 eV and 1.085 over 1.5 eV, and above it 0.999 and 1.174. Within 1.5 eV of the Fermi level, and averaged over about 0.1 eV, that density is highest (1.61) at +1.20 eV. It is lowest (0.78) at +0.50 eV."]}, "run_times": {"this_property": ["Our DFT code, r²SCAN single point with density of states, 2 runs (24 atoms, 702-point k-mesh for the density of states, spin-polarised): 5.2 min (105 k-points) and 6.7 min (350 k-points) on 16 vCPUs."]}}